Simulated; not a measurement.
{"formula": "CaAs2O6", "space_group": "P-31m", "property": "point defect", "of": {"defect": "O vacancy"}, "method": {"name": "HSE06 supercell at one k-point, with the atoms held where r²SCAN left them after a search in PBEsol, and corrected for its size", "program": "VASP 6.6.1, with our DFT code for the band gap and the permittivities, and pydefect 0.10.1 for the correction", "known_error": "Seven anion vacancies' levels were 0.5 eV from measured ones on average."}, "notes": ["Charges from +2 to −2 were calculated, in a supercell of 72 atoms whose images lie 9.7 Å apart. There, at one mean-value k-point, away from Γ, VASP relaxed eleven defect structures with PBEsol, and then, with r²SCAN, the best at each charge that the defect held. A relaxation stops, often at its first step in the second functional, once it is predicted to gain under 4 meV more in the first or 8 meV in the second, and that gain is counted. One that runs out of steps may have up to 50 meV left. The size correction (after Kumagai and Oba) uses a static permittivity of 7.0 to 11.1 by axis.", "The remaining notes are on the crystal's structure and ground state.", "The gap in r²SCAN is typically 20 to 30% too narrow, by our tests."], "caution": "Some of these results are doubtful; see the notes after them.", "structure": {"cell": {"a": 4.841, "c": 5.098}, "sites": [["Ca", "1a", 0, 0, 0], ["As", "2d", "1/3", "2/3", 0.5], ["O", "6k", 0.3769, 0, 0.2981]], "relaxed_in": "r²SCAN", "starting_structure": "a calculated one from the Materials Project"}, "values": {"host_band_gap_eV": 5.71, "stable_charges": [2, 0, -1, -2], "transition_levels": [{"charges": "+2/0", "above_valence_band_eV": 3.09, "below_conduction_band_eV": 2.62}, {"charges": "0/-1", "above_valence_band_eV": 4.61, "below_conduction_band_eV": 1.1}, {"charges": "-1/-2", "above_valence_band_eV": 4.95, "below_conduction_band_eV": 0.76}]}, "ground_state": {"method": "r²SCAN", "program": "our DFT code", "energy_above_hull_meV_per_atom": 0, "magnetic_order": "none"}, "notes_on_the_results": {"notes": ["VASP then ran HSE06 on five of the defect's structures and on the perfect cell, with the atoms held. Those are the states that were stable in r²SCAN or might become so, and the hybrid hasn't tested any other charge. The valence-band top is the perfect cell's highest level, moved by r²SCAN's step from its k-point to the true top, and the gap of 5.7 eV is HSE06's by our DFT code.", "As the Fermi level rises through the gap, the defect's charge goes from +2 to 0, then −1, then −2. (+2/0) lies 3.09 eV above the valence-band top and 2.62 eV below the conduction-band bottom. It takes more than one electron at once (negative U), and there the charge +1 lies 0.14 eV higher. (0/−1) lies 4.61 eV above the valence-band top and 1.10 eV below the conduction-band bottom. (−1/−2) lies 4.95 eV above the valence-band top and 0.76 eV below the conduction-band bottom.", "Counting from the valence-band top, the study from r²SCAN's energies, in the same gap, has (+2/0) at 2.94 eV; (0/−1) at 4.53 eV; (−1/−2) at 4.95 eV.", "At a charge of +2, its 2 nearest As (at first 1.84 Å away) move about 0.3 Å outwards. At a charge of 0, its 2 nearest As (at first 1.84 Å away) move about 0.05 Å inwards. At a charge of −1, with one unpaired electron and 69% of the atoms' spin on two As and three O, its 2 nearest As (at first 1.84 Å away) move about 0.05 Å inwards. At a charge of −2, its 2 nearest As (at first 1.84 Å away) move about 0.05 Å inwards.", "HSE06 often makes so wide a gap too narrow, by a few tenths of an eV or, in the widest, by over 2 eV, so levels may lie further from one edge or both than is given, and one just inside the true gap may be missed."]}, "run_times": {"this_property": ["Our DFT code, r²SCAN single point (9 atoms, 5×5×5 k-mesh): 6 s on 4 vCPUs (AMD EPYC).", "Our DFT code, HSE06 single point with band energies (9 atoms, 4×4×4 k-mesh, bands at 4 k-points): 21 s on 16 vCPUs (AMD EPYC).", "Our DFT code, r²SCAN single point with band energies (9 atoms, 6×6×6 k-mesh, bands at 4 k-points): 7 s on 4 vCPUs (AMD EPYC).", "Our DFT code, r²SCAN DFPT Γ-point phonons, permittivity and Born charges with their ground state (9 atoms, 5×5×5 k-mesh, further k-points of its own for the field's response): 11 s on 16 vCPUs (AMD EPYC).", "pydefect, finite-size charge corrections, 17 runs: 2 to 3 s each on 4 vCPUs, summing to 41 s.", "Its runs, timed or not, include those on the perfect crystal, and the semilocal search for the defect's structures."]}}